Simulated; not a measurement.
{"formula": "AgCu2PSe4", "space_group": "I-42m", "property": "point defect", "of": {"defect": "Zn on Cu's site"}, "method": {"name": "r²SCAN supercell at one k-point, searched from several starting structures in PBEsol, corrected for its size, and set against HSE06's band edges", "program": "VASP 6.6.1, with our DFT code for the band edges and the permittivity, and pydefect 0.10.1 for the correction", "known_error": "Twenty donors' levels were 0.15 eV from measured ones on average, but the seven deeper than 0.1 eV were 0.4 off and the worst 1.4; formation energies were 0.5 eV off for Schottky and Frenkel pairs, nearly all in halides, and a like calculation of neutral oxygen vacancies was 0.8 eV off."}, "notes": ["Only the nearest neighbours are listed, so longer bonds may be left out.", "The remaining notes are on the crystal's structure and ground state.", "r²SCAN puts Cu's and Ag's filled d levels too high, so such a compound's gap is typically 0.6 to 1.1 eV too narrow, and can close."], "caution": "Some of these results are doubtful; see the notes after them.", "values": {"host_band_gap_eV": 1.25, "stable_charges": [1, 0], "further_charges_may_be_stable": true, "transition_levels": [{"charges": "+1/0", "above_valence_band_eV": 1.24, "below_conduction_band_eV": 0.01, "kind": "shallow donor"}], "formation_energy_with_fermi_level_at_valence_band_top_eV": {"+1": 0.21, "0": 1.45, "-1": 3.15}, "formation_energy_with_fermi_level_in_mid_gap_eV": 0.84, "growth_for_these_energies": {"favours_the_defect": "most", "chemical_potentials_from_elements_at_0_K_eV": {"Zn": -1.7, "Cu": -0.41}, "in_equilibrium_with": ["solid Ag₂PSe₃ from the Materials Project", "solid Cu₃PSe₄ from the Materials Project", "solid ZnSe from the Materials Project"]}}, "structure": {"cell": {"a": 5.788, "c": 10.389}, "sites": [["Ag", "2a", 0, 0, 0], ["Cu", "4d", 0, 0.5, 0.25], ["P", "2b", 0, 0, 0.5], ["Se", "8i", 0.2214, 0.2214, 0.3693]], "relaxed_in": "r²SCAN", "starting_structure": "a calculated one from the Alexandria database"}, "ground_state": {"method": "r²SCAN", "program": "our DFT code", "energy_above_hull_meV_per_atom": 0, "magnetic_order": "none"}, "notes_on_the_results": {"notes": ["Charges from +1 to −1 were calculated, in a supercell of 48 atoms whose images lie 10.5 Å apart. There, at one mean-value k-point, away from Γ, VASP relaxed ten defect structures with PBEsol, and then, with r²SCAN, the best at each charge that the defect held. A relaxation stops, often at its first step in the second functional, once it is predicted to gain under 4 meV more in the first or 8 meV in the second, and that gain is counted. One that runs out of steps may have up to 50 meV left. The size correction (after Kumagai and Oba) uses a static permittivity of 12.1 to 12.3 by axis, from our DFT code's perturbation theory with r²SCAN. That functional gives this crystal a direct gap of only 0.53 eV, so the permittivity is a rough one, from a coarse k-mesh that avoids the points of high symmetry.", "Aligned by the mean electrostatic potential, HSE06's valence-band top lies 0.52 eV below r²SCAN's, and its conduction-band bottom 0.21 eV above r²SCAN's, whose gap is 0.53 eV with the supercell's settings. Unless it is said below, a deep level stays put while those edges move, so its depth changes by that edge's shift.", "The level (+1/0) is shallow: no deeper state of its electron was found by a search that began in PBEsol, and a hydrogen-like model with a calculated band mass of 0.13 free-electron masses binds it by roughly 0.012 eV. No negative state was found to be stable in the gap (though the crossing (+1/−1) lies only 0.22 eV inside the conduction band).", "At a charge of +1, it has 4 Se at 2.48 Å, where Cu had 4 Se at 2.40 Å.", "At a charge of −1 it or the atoms near it can rearrange, but the best such structure that was found misses being stable by 0.45 eV where it comes nearest: it has 4 Se at 2.33 to 2.55 Å, where Cu had 4 Se at 2.40 Å, and lies 0.3 Å off the site.", "At a charge of −1 the extra electrons spread widely from each of the search's usual starting structures that settled in PBEsol, whose conduction band lies too low. So four distorted starting structures were relaxed again at a k-point where that band lies 0.19 eV higher. The lowest structure that kept those electrons localised gave no such state back at the usual k-point, with its atoms held. A DX centre isn't ruled out."]}, "run_times": {"this_property": ["Our DFT code, r²SCAN single point (8 atoms, 75 k-points): 7 s on 4 vCPUs (AMD EPYC).", "Our DFT code, HSE06 single point with band energies (8 atoms, 5×5×5 k-mesh, bands at 4 k-points): 80 s on 16 vCPUs (AMD EPYC).", "Our DFT code, r²SCAN single point with band energies (8 atoms, 5×5×5 k-mesh, bands at 4 k-points): 10 s on 4 vCPUs (AMD EPYC).", "Our DFT code, r²SCAN DFPT permittivity and Born charges with their ground state (8 atoms, 75 k-points): 11 min on 4 vCPUs (AMD EPYC).", "Our DFT code, r²SCAN DFPT Γ-point phonons with their ground state (8 atoms, 75 k-points): 11 min on 16 vCPUs (AMD EPYC).", "pydefect, finite-size charge corrections, 10 runs: 2 to 3 s each on 4 vCPUs (AMD EPYC), summing to 22 s.", "Its runs, timed or not, include those on the perfect crystal, and any on an element, but not those behind its hull of competing phases."]}}